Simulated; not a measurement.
{"material": "amorphous Ge₄₂S₅₈", "nominal_atomic_percent": {"Ge": 42.0, "S": 58.0}, "how_its_cells_were_made": "A learned potential (a NEP) cooled 6 melts of about 100 atoms (starting temperature 1200 K) at 0.7 K/ps, under 0.3 GPa, and another, PET-MAD, annealed them. VASP, in r²SCAN+rVV10 without spin, then relaxed each glass's atoms and volume at 0 K. The melts were cooled under a load, which was chosen to bring six trial glasses near their measured densities. So fast a quench leaves more disorder than a real glass has, and the composition may really crystallise or unmix.", "cell": "Number 5 of 6. One cell's values scatter about the glass's.", "atoms_in_the_cell": {"Ge": 42, "S": 58}, "structure": {"method": "A learned potential's quench, last relaxed in r²SCAN+rVV10 by our DFT code.", "cubic_cell_side_angstrom": 13.465, "positions_angstrom": {"Ge": [[6.41, 2.16, 7.32], [7.52, 2.17, 11.24], [7.56, 11.56, 4.72], [8.33, 8.39, 5.59], [10.1, 5.79, 4.12], [3.96, 1.78, 10.01], [12.59, 8.24, 11.66], [10.28, 11.15, 6.52], [8.34, 4.85, 5.44], [5.59, 4.82, 9.83], [2.31, 4.74, 3.23], [13.22, 2.83, 2.92], [5.76, 4.92, 3.02], [11.42, 3.17, 5.77], [6.91, 12.47, 1.35], [13.06, 10.5, 4.02], [1.29, 0.98, 12.57], [9.83, 0.46, 1.53], [11.15, 0.82, 12.05], [8.62, 6.05, 1.17], [2.77, 8.59, 11.96], [3.18, 3.16, 1.58], [10.13, 8.64, 12.2], [12.12, 7.08, 7.45], [1.93, 5.17, 11.53], [3.91, 7.55, 0.53], [2.95, 2.64, 7.77], [9.14, 12.59, 9.25], [1.48, 12.28, 4.13], [1.22, 0.71, 2.56], [13.37, 4.36, 8.35], [1.32, 8.23, 2.69], [2.92, 7.06, 9.98], [2.97, 9.46, 5.79], [9.13, 5.54, 11.28], [11.51, 4.46, 11.23], [12.53, 10.52, 8.98], [5.62, 10.43, 12.61], [9.07, 10.8, 12.8], [4.71, 12.73, 6.2], [1.78, 11.38, 7.21], [4.95, 9.85, 8.91]], "S": [[0.8, 6.04, 7.31], [3.82, 11.67, 4.43], [10.05, 8.01, 4.19], [0.91, 11.65, 9.29], [7.02, 6.73, 2.61], [3.92, 10.45, 11.1], [13.06, 8.35, 9.44], [7.36, 11.31, 11.43], [10.05, 4.68, 2.19], [8.89, 7.71, 10.61], [11.4, 5.23, 8.97], [10.75, 12.34, 13.21], [7.82, 4.33, 9.7], [13.03, 9.39, 2.02], [4.05, 5.79, 4.17], [1.13, 13.25, 6.14], [4.9, 11.93, 0.64], [4.44, 1.48, 6.1], [7.38, 6.58, 6.53], [6.91, 3.52, 4.35], [5.28, 3.85, 1.13], [9.37, 3.32, 6.72], [0.88, 8.62, 4.92], [3.18, 0.33, 11.56], [5.25, 6.9, 10.34], [9.73, 1.32, 10.35], [6.88, 12.44, 6.69], [3.46, 1.15, 2.37], [10.98, 2.16, 0.29], [11.58, 1.67, 4.2], [1.53, 3.1, 13.41], [1.34, 3.42, 4.68], [0.84, 12.94, 0.64], [4.53, 3.58, 11.34], [6.68, 9.51, 4.53], [6.8, 13.2, 3.45], [10.77, 11.04, 10.15], [3.26, 9.11, 2.22], [10.12, 7.63, 0.74], [0.73, 9.55, 12.45], [3.1, 8.58, 8.26], [13.1, 0.85, 11.01], [9.79, 11.38, 4.38], [5.97, 8.45, 13.42], [10.29, 13.18, 7.34], [1.16, 3.58, 10.02], [8.95, 9.56, 7.42], [12.02, 5.22, 5.05], [4.9, 4.16, 7.76], [3.84, 12.08, 8.16], [6.12, 1.0, 9.54], [7.77, 0.78, 0.35], [7.64, 5.1, 12.92], [12.82, 2.46, 7.35], [8.29, 10.69, 1.42], [12.32, 10.29, 6.76], [12.99, 6.09, 12.21], [0.87, 6.12, 2.15]]}}, "density": {"method": "The volume that VASP's r²SCAN+rVV10 gave after the learned potential's quench.", "known_error": "It was about 4% under the measured density in 32 chalcogenide glasses and films.", "g_per_cm3": 3.34}, "thermal_conductivity": {"method": "Calculated by the harmonic theory of Allen and Feldman, in r²SCAN+rVV10 without spin, by our plane-wave PAW DFT code. That relaxed the cell's atoms again at its volume, to 0.003 eV/Å, and found its force constants by perturbation theory, at 300 eV and Γ. They were interpolated to 4×4×4 wavevectors, with the long-ranged forces of the Born charges. A mode's diffusivity sums its couplings to the others by the heat flux, and we gave that sum's delta function a Gaussian's standard deviation of 0.58 meV, which is four spacings of the lower half of the modes. The modes have Bose–Einstein statistics, and the structure is frozen at every temperature. Anharmonicity, the long free paths of sound waves, any electrons' heat and a film's interfaces are left out.", "known_error": "It usually reads low, and it failed its check on changes. For about 35 chalcogenide glasses and films at room temperature, it gave a median of about 0.75 of the measured value, and 0.6 to 1.15 for eight in ten. Most bulk selenides read about 0.7, as did Ge₂Sb₂Te₅, the best-measured film, while one laboratory's films and two Te-rich glasses mostly read high. It followed the changes among bulk Ge–Ga–Se glasses, but among like tellurides it did worse than assuming none. Other temperatures are unchecked, and many such glasses soften or crystallise below 600 K.", "at_300_k_w_per_m_k": 0.242, "along_x_y_and_z_at_300_k_w_per_m_k": [0.277, 0.219, 0.23], "by_temperature_w_per_m_k": {"100 K": 0.192, "150 K": 0.217, "200 K": 0.23, "250 K": 0.237, "300 K": 0.242, "400 K": 0.247, "500 K": 0.249, "600 K": 0.251}}, "dielectric_response": {"method": "Perturbation theory in r²SCAN+rVV10 by our DFT code, on one shifted k-point, with the ions' part from the harmonic modes at Γ. One soft mode can dominate that part in a cell.", "known_error": "These weren't checked against measurements, and defect levels in a quenched cell's gap can inflate them. In 99 chalcogenide cells the electronic constant was a median 6% above that of a method in VASP, and the static one 9%.", "electronic_dielectric_constant": 6.86, "static_dielectric_constant": 12.7, "mean_born_charges_e": {"Ge": 2.33, "S": -1.69}}, "run_times": ["r²SCAN+rVV10 relaxation, perturbation theory with a field and Allen–Feldman sums in our DFT code (100 atoms): 503 s on 16 vCPUs (AMD EPYC)."]}